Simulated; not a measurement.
{"formula": "LaVO4", "space_group": "I4_1/a", "property": "Bader charges", "method": {"name": "r²SCAN, with Bader's analysis of the density", "program": "our DFT code", "known_error": "In our tests on over 100 crystals, our DFT code's and VASP's mean charges of an element differed by 0.01 e in the median, and by about 0.3 e at most, in perchlorates, where our DFT code's match a calculation with all the electrons."}, "notes": ["A Bader charge is not an oxidation state: in a salt it's usually smaller, and in an alloy it also counts how the atoms share the space.", "Our own script averages the atoms' charges, and gives any maximum of the density on a bond between two like atoms of a non-metal or metalloid to those atoms.", "The remaining notes are on the crystal's structure and ground state.", "In our tests on thirteen oxides of pentavalent V, the gap in r²SCAN was from 13% narrower than the measured one to 30% wider, and more often wider."], "caution": "The crystal's structure or ground state is in some doubt; see the notes after the results.", "values": {"mean_charges_e": {"La": 2.28, "V": 2.29, "O": -1.14}, "mean_basin_volumes_Å3": {"La": 17.7, "V": 7.1, "O": 14.0}}, "structure": {"origin_choice": 2, "cell": {"a": 5.199, "c": 11.951}, "sites": [["La", "4a", 0, 0.25, 0.125], ["V", "4b", 0, 0.25, 0.625], ["O", "16f", 0.1269, 0.0022, 0.7025]], "relaxed_in": "r²SCAN", "starting_structure": "a calculated one from the Alexandria database"}, "ground_state": {"method": "r²SCAN", "program": "our DFT code", "energy_above_hull_meV_per_atom": 18, "magnetic_order": "none"}, "notes_on_the_results": {"notes": ["The remaining notes are on the crystal's structure and ground state.", "The crystal lies 18 meV per atom above another structure of this formula, one from the Materials Project in space group I4_1/amd.", "Another structure of this formula, a measured one (COD 2300278) in space group P2_1/c, lies 8 meV per atom below the crystal."]}, "run_times": {"this_property": ["Our DFT code, r²SCAN single point with Bader charges (12 atoms, 245 k-points): 16 s on 4 vCPUs (AMD EPYC)."]}}